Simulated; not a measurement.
{"formula": "BN", "space_group": "F-43m", "property": "the elastic constants, and the bulk, shear and Young's moduli", "method": {"name": "small strains, starting from the crystal as relaxed in r²SCAN", "program": "our DFT code", "run_in": "r²SCAN", "as_run": ["Our DFT code strained the relaxed crystal, in r²SCAN."], "in_general": "The cell is strained slightly along each independent direction, its atoms are relaxed, and the elastic constants are read from the stresses, in the ground state's own method and magnetic order. The moduli are Hill's means for a dense polycrystal at 0 K. They say how a perfect crystal gives at first, and nothing of when it yields or breaks. Our DFT code, VASP or ABINIT gives the forces and stresses, and our own scripts fit the constants to them. Outside our DFT code they also relax the atoms, and they correct VASP's stress for its cutoff."}, "notes": ["Our DFT code strained the relaxed crystal, in r²SCAN."], "values": {"bulk_modulus_in_GPa": 392, "shear_modulus_in_GPa": 403, "Young's_modulus_in_GPa": 901}, "structure": {"cell": {"a": 3.61}, "sites": [["B", "4a", 0, 0, 0], ["N", "4c", 0.25, 0.25, 0.25]], "relaxed_in": "r²SCAN", "starting_structure": "a measured one from the Crystallography Open Database"}, "notes_on_the_results": {"notes": ["Elastic constants in GPa (atoms relaxed under strains of about 1%): C₁₁ = 824, C₁₂ = 176, C₄₄ = 467.", "A polycrystal, by Hill's mean: bulk modulus 392 GPa, shear modulus 403 GPa, Young's modulus 901 GPa, Poisson's ratio 0.12."]}, "run_times": {"this_calculation": ["Our DFT code, r²SCAN relaxation in a fixed cell for the elastic constants, 2 runs (2 atoms, 11×11×11 k-mesh, 3 steps): 3 to 10 s each on 4 vCPUs (Intel Xeon)."]}}